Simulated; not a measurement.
{"formula": "TmRuB2", "space_group": "Pnma", "property": "Mössbauer parameters", "of": {"nucleus": "99Ru"}, "method": {"name": "r²SCAN", "program": "our DFT code", "known_error": "In our tests its isomer shifts missed 11 measured ones by 0.06 mm/s on average, of a range of 1.9."}, "notes": ["The parameters are for atoms at rest. Velocities are for the γ ray of 89.4 keV. The coupling is eQVzz, for the excited level's tabulated quadrupole moment Q of +231 mb (Stone, IAEA, INDC(NDS)-0833, 2021).", "The isomer shift is against Ru metal, from the density at the nucleus by a straight line that is fitted to the measured shifts of 11 sites. Four of those are complex ions, which we calculated in salts of our own choice. We haven't compared this nucleus's calculated couplings with measured ones. Any hyperfine field from the 4f moments of Tm is left out.", "The remaining notes are on the crystal's structure and ground state.", "Tm is calculated as trivalent, with its 4f electrons held in the core, so their moment and levels are left out. Its PAW file is pslibrary's, regenerated with an added f projector that was set by agreement with VASP."], "structure": {"cell": {"a": 5.82, "b": 5.253, "c": 6.292}, "sites": [["Tm", "4c", 0.0101, 0.25, 0.1651], ["Ru", "4c", 0.1815, 0.25, 0.6818], ["B", "8d", 0.134, 0.5835, 0.4626]], "relaxed_in": "r²SCAN", "starting_structure": "a calculated one from the Materials Project"}, "values": {"sites": {"Ru": {"isomer_shift_mm_per_s": -0.18, "quadrupole_coupling_mm_per_s": 0.49, "Vzz_1e21_V_per_m2": 6.35, "asymmetry": 0.79, "Vzz_axis": "at 61° to its shortest bond (to B)"}}}, "ground_state": {"method": "r²SCAN", "program": "our DFT code", "energy_above_hull_meV_per_atom": 0, "magnetic_order_without_4f_moments": "none"}, "notes_on_the_results": {"notes": ["By Löwdin's projections, Ru's d orbitals hold 7.13 electrons, and dxy + dx²−y² − (dxz + dyz)/2 − dz² is −0.25, with z along the axis of Vzz. These counts move charge from anions to cations, so they compare only between sites with like neighbours, and to about 0.03 electron. A positive imbalance makes Vzz more positive, but uneven p orbitals, which aren't counted, often outweigh it."]}, "run_times": {"this_property": ["Our DFT code, r²SCAN single point with electric field gradients, 2 runs (16 atoms): 9 s (490 k-points) and 16 s (1,008 k-points) on 16 vCPUs (AMD EPYC).", "Our DFT code, r²SCAN single point (16 atoms, 490 k-points): 12 s on 16 vCPUs (AMD EPYC).", "Together these used 9.9 vCPU-minutes."]}}